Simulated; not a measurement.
{"formula": "Rb2LiAmBr6", "space_group": "Fm-3m", "property": "effective masses", "method": {"name": "r²SCAN+rVV10 without spin–orbit coupling or phonons, as the bare bands' conductivity masses, averaged over each edge's carriers at 300 K", "program": "The DFT code and BoltzTraP2 26.3.1"}, "notes": ["The distance to the next band is the least at one k-point, among the states within 0.1 eV of the edge.", "The masses are averaged over magnetic domains.", "A density-of-states mass is that of one band with both spins which would hold as many carriers.", "The moments are held in their order, which a real crystal may have lost at 300 K. Another order, even of nearly the same energy, can halve or double a heavy mass.", "In reality an actinide's 5f bands are much changed by spin–orbit coupling and by correlation, which are left out, so the figures for any edge that is made of them are only a rough guide.", "The remaining notes are on the crystal's structure and ground state.", "Nearly all the compounds of Am from which the hull is built are copies of like elements' compounds, so a missing competing phase is likelier than usual.", "A partly filled 5f shell has several states in r²SCAN, and a calculation can end in one that is up to 0.1 eV per atom above the lowest, with another gap and another ranking of the magnetic orders. In our tests against measurement, r²SCAN bound trivalent americium too weakly, by about 0.8 eV for each Am atom, and tetravalent by 0.4. So it can make americium divalent where it really isn't.", "The ground state's moments on americium are the spins alone, without the orbital moments that spin–orbit coupling brings. In trivalent americium, the usual kind, the orbital moment cancels the spin, so americium may really have no moment.", "r²SCAN puts the filled 5f levels of americium too high and the empty ones too low, so the real gap may be much wider than r²SCAN's, as it was by 1.5 to 2 eV in our tests of three dioxides.", "r²SCAN+rVV10 can choose the wrong magnetic order, or give one to a crystal that really has none."], "caution": "Some of these results are doubtful; see the notes after them.", "values": {"electron_mass_mₑ": 4.1, "electron_density_of_states_mass_mₑ": 2.6, "effective_density_of_conduction_states_at_300_K_per_cm3": 1.1e+20, "conduction_bottom_at": "L", "distance_to_the_next_conduction_band_of_its_spin_eV": 3.47, "distance_to_the_conduction_bottom_of_the_other_spin_eV": 2.66, "hole_mass_mₑ": 3.2, "hole_density_of_states_mass_mₑ": 5.3, "effective_density_of_valence_states_at_300_K_per_cm3": 3e+20, "valence_top_at": "L", "distance_to_the_next_valence_band_of_its_spin_eV": 0.0, "distance_to_the_valence_top_of_the_other_spin_eV": 0.91}, "structure": {"cell": {"a": 10.977}, "sites": [["Rb", "8c", 0.25, 0.25, 0.25], ["Li", "4a", 0, 0, 0], ["Am", "4b", 0.5, 0.5, 0.5], ["Br", "24e", 0.2427, 0, 0]], "relaxed_in": "r²SCAN+rVV10", "starting_structure": "a guess, made by putting other elements into another crystal's structure, with its cell estimated from like compounds, by learned potentials and a fit to DFT's volumes"}, "ground_state": {"method": "r²SCAN+rVV10", "program": "dft", "energy_above_hull_meV_per_atom": 44, "magnetic_order": "ferromagnetic", "kind_of_order_is_decided_in_this_method": false}, "notes_on_the_results": {"notes": ["The gap of these bands, 0.40 eV, is well under HSE06's, 2.44, so their edges may be other states than the real ones, or have other shapes.", "The remaining notes are on the crystal's structure and ground state.", "The magnetic order is undecided, since the lowest states are too close to rank with confidence.", "A distortion to a lower symmetry strains the crystal by up to 1.3% and shifts atoms by up to 0.03 Å, which is averaged out in the structure that is given."], "on_the_method": {"known_error": "We have no test on magnets or on bands as narrow as its electrons' and holes', whose masses depend strongly on the functional, and whose real carriers often hop as small polarons."}}, "run_times": {"this_property": ["r²SCAN+rVV10 single point with band energies, 5 runs (10 atoms, 5×5×5 k-mesh, spin-polarised): from 21 s (bands at 28 k-points) to 1.9 min (bands at 320 k-points) on 16 vCPUs, summing to 3.4 min.", "BoltzTraP2, band interpolation and Boltzmann transport (10 atoms, 4 bands, 200 irreducible k-points): 4 s on 4 vCPUs (Intel Xeon).", "Together these used 55 vCPU-minutes."]}}